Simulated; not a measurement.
{"formula": "Na2HgGeBr6", "space_group": "R3", "property": "refractive index and optical absorption", "method": {"name": "r²SCAN+rVV10 by independent particles, moved to HSE06's gap, without excitons, local fields, phonons or spin–orbit coupling", "program": "dft", "known_error": "In our tests on 54 crystals with direct gaps over 1.2 eV, it missed the refractive index measured below the gap by 3% on average, while Abbe numbers were about a quarter too high, and absorption near the edge was often only half the measured."}, "notes": ["If p, d or f levels of Hg form a band edge, spin–orbit coupling mixes them, which can brighten a weak or forbidden transition, though not one that parity forbids, and can shrink the spread between polarisations.", "The onsets share the error of HSE06's gap. In our tests on 31 oxides and halides of Zn, Cd, Ga, In, Ge, Sn or Sb, HSE06's gap was nearly always narrower than the measured one, by 0.55 eV on average.", "Coordinates of k are in the reciprocal axes of the conventional cell.", "The remaining notes are on the crystal's structure and ground state.", "The gap of a halide in r²SCAN+rVV10 is typically 25 to 35% too narrow, by our tests."], "values": {"refractive_index_at_long_wavelengths": 1.98, "electronic_permittivity": 3.92, "refractive_index_at_589_nm": 2.07, "refractive_index_at_589_nm_by_polarisation": {"across c": 2.13, "along c": 1.94}, "birefringence_at_long_wavelengths": 0.164, "birefringence_at_589_nm": 0.192, "abbe_number": 13, "onset_of_direct_absorption_at_1_per_μm_eV": 3.07, "onset_above_band_gap_eV": 0.09, "onset_of_direct_absorption_at_10_per_μm_eV": 3.22, "direct_absorption_at_589_nm_per_μm": 0, "efficiency_of_an_ideal_solar_cell_0.5_μm_thick_by_direct_absorption_percent": 2.3}, "structure": {"cell": {"a": 7.174, "c": 20.203}, "sites": [["Na", "3a", 0, 0, 0], ["Na", "3a", 0, 0, 0.483], ["Hg", "3a", 0, 0, 0.2443], ["Ge", "3a", 0, 0, 0.7952], ["Br", "9b", 0.0215, 0.3303, 0.5742], ["Br", "9b", 0.0281, 0.6846, 0.4008]], "relaxed_in": "r²SCAN+rVV10", "starting_structure": "a calculated one from the Alexandria database"}, "ground_state": {"method": "r²SCAN+rVV10", "program": "dft", "energy_above_hull_meV_per_atom": 54, "magnetic_order": "none"}, "notes_on_the_results": {"notes": ["Every transition is moved up by 0.65 eV, which makes the least direct gap 3.04 eV, as in HSE06. The band gap in HSE06 is 2.97 eV, and without phonons nothing is absorbed between the two.", "The transition across r²SCAN+rVV10's least direct gap, at the zone-boundary point k = (0, 0, 1.5), is weak: its Kane energy 2|p|²/m is 0.32 eV, as a mean over polarisations (0.00 across c and 0.96 along c). The first transition at that point whose mean Kane energy is 1 eV or more lies 0.83 eV higher.", "Some polarisation reaches 1 per μm at 3.04 eV, and at 3.17 eV all of them do, a spread of 0.12 eV. By axis, it is first reached at 3.17 eV across c and 3.04 eV along c.", "Up to 10 eV, the mean ε₂, smoothed by 0.1 eV, has 7 peaks, of which the lowest in energy and the most prominent are 1.3 at 3.3 eV, 5.4 at 4.9 eV, 4.9 at 6.2 eV and 4.9 at 9.8 eV.", "Sunlight (AM1.5G) offers 2.0 mA/cm² above the band gap of 2.97 eV, of which a film 500 nm thick on a mirror, with no reflection at its front, absorbs 1.0 by direct transitions. With only the radiative loss of a perfect absorber with that gap, a film's efficiency would be 2.3%."]}, "run_times": {"this_property": ["HSE06 single point with band energies (10 atoms, 50 k-points, bands at 5 k-points): 33 s on 16 vCPUs (Intel Xeon).", "r²SCAN+rVV10 single point with independent-particle optics (10 atoms, 4×4×4 k-mesh, 100 bands, k·p interpolation between the k-points): 40 s on 4 vCPUs (Intel Xeon).", "r²SCAN+rVV10 single point with independent-particle optics (10 atoms, 4×4×4 k-mesh, 1 k-point for the optics, 20 empty bands): 43 s on 4 vCPUs (Intel Xeon).", "Together these used 14 vCPU-minutes."]}}